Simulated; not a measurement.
{"formula": "MgZn7O8", "space_group": "Cm", "property": "surface energy and band edges", "of": {"face": "(0 1 0)", "terminations": ["MgZn3O4, with Zn4O4 at 1.62 Å beneath it as cut", "Zn4O4, with MgZn3O4 at 1.62 Å beneath it as cut"]}, "method": {"name": "r²SCAN on a slab, with HSE06 for the band edges that are marked so", "program": "dft", "known_error": "In our tests on ten faces, ionisation energies were on average 0.4 eV off in HSE06 and 0.8 in r²SCAN, and up to 1.1 and 1.7 too low (MgO), and seven faces' affinities 0.3 and 0.4 eV off on average, and up to 0.9 and 1.2; the surface energy is untested."}, "notes": ["The cut breaks 12.0 Zn–O (1.97 to 1.98 Å) and 1.7 Mg–O (1.96 Å) bonds per nm², for the two new faces together.", "The slab's two sides differ, so its energy and stress are their means, and any pair of numbers is in the order of the terminations.", "The slab is bare and stoichiometric. A learned potential (PET-OMat) chose its cut and starting positions, from which r²SCAN relaxed it, with its middle held. A reconstruction may have been missed.", "The remaining notes are on the crystal's structure and ground state.", "The gap of an oxide of Zn, Cd, In or tetravalent Sn in r²SCAN is often half the real one."], "values": {"mean_surface_energy_J_per_m2": 1.21, "ionisation_energy_eV": [5.91, 6.32], "electron_affinity_eV": [4.37, 4.78], "ionisation_energy_hse06_eV": [6.74, 7.14], "electron_affinity_hse06_eV": [3.92, 4.31], "mean_tensile_surface_stress_averaged_over_directions_N_per_m": -0.6, "outer_atoms_move_out_from_slab_middle_A": [{"Mg": -0.1, "Zn": -0.24, "O": 0.0}, {"Zn": -0.23, "O": 0.0}]}, "structure": {"cell": {"a": 10.398, "b": 6.478, "c": 7.649, "beta": 132.82}, "sites": [["Mg", "2a", 0, 0, 0], ["Zn", "2a", 0.0854, 0, 0.6678], ["Zn", "2a", 0.5023, 0, 0.0019], ["Zn", "2a", 0.5832, 0, 0.6656], ["Zn", "4b", 0.2499, 0.2514, 0.4994], ["Zn", "4b", 0.3349, 0.2482, 0.167], ["O", "2a", 0.1894, 0, 0.9999], ["O", "2a", 0.2754, 0, 0.6672], ["O", "2a", 0.6926, 0, 0.0006], ["O", "2a", 0.775, 0, 0.6682], ["O", "4b", 0.0245, 0.2493, 0.166], ["O", "4b", 0.441, 0.2505, 0.5001]], "relaxed_in": "r²SCAN", "starting_structure": "an ordered model of a disordered alloy, made by putting other elements into a structure from the Materials Project or the Crystallography Open Database and relaxing it with the learned potential PET-OMat", "slab": {"atoms": 96, "thickness_A": 19.4, "surface_cell": {"a": 7.65, "b": 7.65, "gamma": 85.6}}}, "ground_state": {"method": "r²SCAN", "program": "dft", "energy_above_hull_meV_per_atom": 12, "magnetic_order": "none"}, "run_times": {"this_property": ["The learned potential PET-OMat, first guess at the structure, which DFT may not use (16 atoms): 9 s on 4 vCPUs (AMD EPYC).", "The learned potential PET-OMat, screening and relaxations of candidate slabs, 3 runs (at most 128 atoms): from 51 s (1 face) to 6.5 min (14 faces) on 16 vCPUs, summing to 8.2 min.", "r²SCAN single point, 12 runs (cell with vacuum): from 10 s (64 atoms, 4 k-points) to 60 s (96 atoms, 9 k-points) on 16 vCPUs (AMD EPYC), summing to 5.7 min.", "r²SCAN single point, 7 runs: from 7 s (32 atoms, 4 k-points, cell with vacuum) to 35 s (32 atoms, 16 k-points, cell with vacuum) on 4 vCPUs (AMD EPYC), summing to 1.8 min.", "r²SCAN relaxation in a fixed cell, 8 runs (cell with vacuum): from 14 s (32 atoms, 9 k-points, 4 steps) to 80 s (96 atoms, 9 k-points, 4 steps) on 16 vCPUs (AMD EPYC), summing to 4.6 min.", "r²SCAN single point with band energies, 4 runs (cell with vacuum): from 19 s (48 atoms, 16 k-points, bands at 13 k-points) to 2.1 min (96 atoms, 9 k-points, bands at 20 k-points) on 16 vCPUs (AMD EPYC), summing to 4.7 min.", "r²SCAN single point with band energies, 2 runs (16 atoms, bands at 1 k-point): 7 s (45 k-points) and 8 s (32 k-points) on 4 vCPUs (AMD EPYC).", "HSE06 single point (16 atoms, 45 k-points): 15 s on 16 vCPUs (AMD EPYC).", "HSE06 single point, 4 runs (4 k-points, cell with vacuum): from 1.9 min (32 atoms) to 20 min (64 atoms) on 16 vCPUs (AMD EPYC), summing to 42 min.", "Together these used 17 vCPU-hours.", "These runs were for 4 cuts of its faces together."]}}